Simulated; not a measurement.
{"formula": "Ba2Au3Zn5", "space_group": "Ibam", "property": "orbital make-up of the electronic states", "method": {"name": "r²SCAN, with Löwdin's projections of the states", "program": "our DFT code", "known_error": "In our tests on 61 crystals, our DFT code and VASP agreed within 0.05 eV on a centre and 1 point on a share nine times in ten, but another choice of orbitals often changes a share by 10 to 60% of itself, and typically moves a centre by 0.1 eV, or by 0.3 for an early metal's d and 0.7 for a metal's p."}, "notes": ["Our DFT code projects the states on free atoms' orbitals, made orthogonal by Löwdin's method, and our own script averages over energy, so counts and shares are approximate.", "A shell's centre is the mean energy of the middle 80% of its filled states, over all its element's atoms, and its marks are the means around their 10% and 90% points. Its count includes its share of the bonds, so a formally empty shell has one too.", "In our tests against measurement (in arXiv:1505.05245 and arXiv:2007.11150), r²SCAN put the d states of Zn and Cd 1.6 to 3.2 eV too high.", "Energies are from the Fermi level, and states are counted down to −12 eV, or −17 for Ba 5p and Zn 3d. A shell may have gaps between its marks, so its centre is a mean and needn't be a level. Weight in a distant band can pull a mark far out, and the centre too.", "Densities of states are of both spins, and are converged to about 5%, except beside narrow peaks and in dips. Those at the Fermi level are averaged over about 0.1 eV, so beside a steep edge they take in its tail.", "The empty d shell of Ba is projected on for the shares, and not for the counts.", "The d shell of Ba is wide enough to take in part of the neighbours' states, so its weight at the Fermi level can be too high.", "These states are calculated without spin–orbit coupling, which would split Au 5d and Ba 5p."], "caution": "Some of these results are doubtful; see the notes after them.", "structure": {"cell": {"a": 10.451, "b": 12.804, "c": 6.706}, "sites": [["Ba", "8j", 0.2369, 0.1248, 0], ["Au", "4a", 0, 0, 0.25], ["Au", "8j", 0.1367, 0.3816, 0], ["Zn", "4b", 0.5, 0, 0.25], ["Zn", "8g", 0, 0.2688, 0.25], ["Zn", "8j", 0.1089, 0.8645, 0]], "relaxed_in": "r²SCAN", "starting_structure": "a calculated one from the Alexandria database"}, "values": {"filled_shells": {"Ba 5p": {"electrons_per_atom": 6.0, "centre_eV": -13.75, "lower_mark_eV": -13.9, "upper_mark_eV": -13.4}, "Au 5d": {"electrons_per_atom": 9.8, "centre_eV": -4.77, "lower_mark_eV": -6.1, "upper_mark_eV": -4.0}, "Zn 3d": {"electrons_per_atom": 10.0, "centre_eV": -7.48, "lower_mark_eV": -7.8, "upper_mark_eV": -7.0}}, "states_at_the_fermi_level_per_eV_per_atom": 0.49, "mean_states_per_eV_per_atom_in_ranges_from_the_fermi_level": {"−1.5 to 0 eV": 0.33, "−0.3 to 0 eV": 0.45, "0 to 0.3 eV": 0.48, "0 to 1.5 eV": 0.49}, "shares_at_the_fermi_level_percent": {"Ba 5d": 34, "Au 5d": 3, "the rest": 63}, "states_at_the_fermi_level_per_eV_per_atom_of_its_element": {"Ba 5d": 0.82, "Au 5d": 0.047, "Zn 3d": 0.005}}, "ground_state": {"method": "r²SCAN", "program": "our DFT code", "energy_above_hull_meV_per_atom": 31, "magnetic_order": "none"}, "notes_on_the_results": {"notes": ["Within 1.5 eV of the Fermi level the density of states, per eV and atom and averaged over about 0.1 eV, is highest (0.59) at +0.55 eV. Within 1.5 eV of the Fermi level it is lowest (0.19) at −1.40 eV.", "The rest of the states lies in shells that aren't named, such as most elements' outer s, or in no orbital, as between the atoms. At the Fermi level it is so large that the named shells are a poor description. Most metals' empty p shells aren't projected on, so their neighbours' counts and shares take in part of that weight."]}, "run_times": {"this_property": ["Our DFT code, r²SCAN single point with density of states, 2 runs (20 atoms, 7×7×7 k-mesh, 12×12×12 k-mesh for the density of states): 3.7 to 4.3 min each on 16 vCPUs (Intel Xeon).", "Of these, the runs added for the analysis of the shells (methods run: r²SCAN) used 69 vCPU-minutes.", "Of these, the runs added for the analysis of the Fermi level (methods run: r²SCAN) used 59 vCPU-minutes.", "A calculation may also rest on runs that weren't added for it."]}}